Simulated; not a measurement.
{"formula": "RaCoCl4", "space_group": "I4_1/amd", "property": "magnetic ground state among collinear orders", "method": {"name": "r²SCAN+U+rVV10 (U = 2.3 eV on Co)", "program": "dft", "known_error": "On oxides and halides with a U in our tests, it told rightly whether a magnet has a net moment or is an antiferromagnet in 158 of 184, missed measured ordered moments by 0.3 μB on average, and gave an order to 10 of 11 that really have none."}, "notes": ["The moments are spins alone, and a site's is that within a sphere whose radius is about 0.4 of its atom's shortest bond.", "The values with spin–orbit coupling rest on a further run, with no atom moved and the spins started along c. All the others leave it out.", "Nearly all the compounds of Ra from which the hull is built are copies of like elements' compounds, so a missing competing phase is likelier than usual.", "In our tests on five chlorides and bromides, the gap in r²SCAN with a U was up to 1.5 eV too narrow."], "caution": "Some of these results are doubtful; see the notes after them.", "values": {"magnetic_order": "antiferromagnetic", "kind_of_order_is_decided_in_this_method": true, "net_moment_μB_per_formula_unit": 0.0, "site_moments_μB": {"Co": [2.59, -2.59], "Cl": [0.04, -0.04]}, "with_spin_orbit": {"sizes_of_spin_moments_μB": {"Co": 2.59}}, "without_it_on_the_same_k_points": {"sizes_of_spin_moments_μB": {"Co": 2.59}}, "list_of_orders": [{"order": "the ground state's order (spins opposed in all of the Co–Co pairs at 5.31 Å)", "energy_meV_per_magnetic_atom": -1.6}, {"order": "spins opposed in 1/4 of the Co–Co pairs at 5.31 Å", "energy_meV_per_magnetic_atom": -1.4}, {"order": "spins opposed in half of the Co–Co pairs at 5.31 Å", "energy_meV_per_magnetic_atom": -0.8}, {"order": "spins opposed in 3/4 of the Co–Co pairs at 5.31 Å", "energy_meV_per_magnetic_atom": -0.7}, {"order": "parallel spins", "energy_meV_per_magnetic_atom": 0}]}, "structure": {"origin_choice": 2, "cell": {"a": 9.776, "c": 8.314}, "sites": [["Ra", "4a", 0, 0.75, 0.125], ["Co", "4b", 0, 0.25, 0.375], ["Cl", "16h", 0, 0.069, 0.2032]], "relaxed_in": "r²SCAN+U+rVV10 (U = 2.3 eV on Co)", "starting_structure": "a guess, made by putting other elements into another crystal's structure, with its cell estimated from like compounds, by learned potentials and a fit to DFT's volumes"}, "ground_state": {"method": "r²SCAN+U+rVV10", "program": "dft", "energy_above_hull_meV_per_atom": 67}, "notes_on_the_results": {"notes": ["By their coarse meshes of k-points, the list's energies can be several meV off.", "Spins are opposed in all of the Co–Co pairs at 5.31 Å. The spins form alternating (110) layers, 3.5 Å apart.", "This is the lowest state found from six collinear starts. The list's distances and energies, per Co, are from rougher runs with fewer k-points, on the structure relaxed from parallel spins. With the full k-points, and relaxed only where that promised a gain, this state lies 1.6 meV per Co below parallel spins. Relaxing this order promised next to no gain, so its structure is the one to which the parallel start relaxed. The list leaves out the state without moments, which lies at +3791.", "The electrons with a U may settle in several states, and this is the lowest that a search found in this cell."]}}